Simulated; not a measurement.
{"formula": "GeTe", "space_group": "R3m", "property": "a dopant's or impurity's charge states, levels and formation energy", "of": {"defect": "Cd on Ge's site"}, "series": ["Guests on Ge's site in GeTe (R3m)", "Cd on Ge's site in different crystals"], "results": {"r²SCAN+rVV10": {"method": {"name": "r²SCAN+rVV10 supercell at one k-point, searched from several starting structures in PBEsol, corrected for its size, and set against HSE06's band edges, with the energies of the states that are stable or nearly so from a larger supercell of 100 atoms at four k-points", "program": "VASP 6.6.1 for the supercells and the alignment of the band edges, and our DFT code for the host's permittivities, gap in HSE06 and competing phases, with our own scripts for the search, the relaxations and the size correction", "known_error": "As it's run here, against 16 measured levels of s and p elements on a site (12 in Si or Ge), this method was 0.09 eV off on average, or 7% of the gap (34% at worst), where guessing mid-gap is 31% off. That passed our mark. It gave no value for 2 more. For impurities of all sorts it missed our pass mark in Ge, since it lacked over a fifth of the levels and it often mistook the change from one guest to another: 29 levels were 24% of the gap off on average, and mostly too high. The tests of the method as it's run here weren't blind: the calculation, and our rules for which values count, were refined after results on those cases had been seen, though nothing was fitted to them. Formation energies were checked only for 8 interstitial 3d metals in Si, and were 0.43 eV (16%) from measured ones on average, and mostly too low.", "formation_energies": "They are VASP's, all lowered by 0.03 eV, which is our DFT code's difference from it on single points at a charge of 0, each with its own elements. That is because VASP's PAW files here are lighter."}, "values": {"host_band_gap_in_HSE06_eV": 0.72, "stable_charges": [0], "transition_levels": [], "formation_energy_with_fermi_level_at_valence_band_top_eV": {"0": 0.35, "-1": 1.1, "-2": 1.95}, "formation_energy_with_fermi_level_in_mid_gap_eV": 0.35, "growth_for_these_energies": {"favours_the_defect": "most", "chemical_potentials_from_elements_at_0_K_eV": {"Cd": -0.95, "Ge": 0.0}, "in_equilibrium_with": ["solid CdTe from the Materials Project"]}}, "bader_charges": {"method": "Bader's partition of r²SCAN+rVV10's density in our DFT code, on VASP's structures and spins, in units of e. They are usually much smaller than formal charges.", "by_the_cell's_charge": {"0": {"guest": 0.61, "atom_that_it_replaces": 0.39, "nearest_neighbours": [{"element": "Te", "count": 6, "mean_charge": -0.44, "in_the_perfect_crystal": -0.39}]}}}, "second_code": {"method": "Our DFT code repeated the stable states in r²SCAN+rVV10 as single points on VASP's structures and spins, with its own PAW files and its own energies of the elements. It then searched each for a lower electronic state, with the spin free and the atoms held. The structures, the band edges, any change in a larger supercell and any hydrogen-like estimate are taken from the first calculation, so those aren't checked.", "formation_energy_from_the_elements_in_mid_gap": {"VASP_eV": -0.57, "dft_eV": -0.6, "difference_as_percent": -4.9}, "search_by_charge": {"0": "It found no state more than 0.05 eV lower."}}}, "HSE06": {"method": {"name": "HSE06 supercell at one k-point, with the atoms relaxed from where r²SCAN+rVV10 left them after a search in PBEsol, and corrected for its size, with r²SCAN+rVV10's changes of energy in a larger supercell of 100 atoms at four k-points", "program": "Our DFT code, after the semilocal runs in VASP 6.6.1, with our own scripts for the search, the relaxations and the size correction", "known_error": "As it's run here, against 18 measured levels of s and p elements on a site (13 in Si or Ge), this method was 0.08 eV off on average, or 9% of the gap (36% at worst), and mostly too high, where guessing mid-gap is 32% off. That passed our mark. For impurities of all sorts it missed our pass mark in Ge, since it lacked over a fifth of the levels and it often mistook the change from one guest to another: 30 levels were 24% of the gap off on average, and mostly too high. The tests of the method as it's run here weren't blind: the calculation, and our rules for which values count, were refined after results on those cases had been seen, though nothing was fitted to them."}, "values": {"host_band_gap_eV": 0.72, "stable_charges": [0], "transition_levels": []}}, "DD-RSH-CAM": {"method": {"name": "DD-RSH-CAM supercell at one k-point, with the atoms relaxed from where r²SCAN+rVV10 left them after a search in PBEsol, and corrected for its size, with r²SCAN+rVV10's changes of energy in a larger supercell of 100 atoms at four k-points", "program": "Our DFT code, after the semilocal runs in VASP 6.6.1, with our own scripts for the search, the relaxations and the size correction", "known_error": "As it's run here, against 16 measured levels of s and p elements on a site (13 in Si or Ge), this method was 0.10 eV off on average, or 10% of the gap (42% at worst), and mostly too high, where guessing mid-gap is 31% off. That passed our mark. It gave no value for 2 more. For impurities of all sorts it missed our pass mark in Ge, since it lacked over a fifth of the levels and it often mistook the change from one guest to another: 30 levels were 23% of the gap off on average, and mostly too high. The tests of the method as it's run here weren't blind: the calculation, and our rules for which values count, were refined after results on those cases had been seen, though nothing was fitted to them."}, "values": {"host_band_gap_eV": 0.54, "stable_charges": [0], "transition_levels": []}}}, "agreement": "The functionals r²SCAN+rVV10, HSE06 and DD-RSH-CAM agree that this defect stays neutral, with no donor or acceptor level. These results aren't independent: the hybrids start from r²SCAN+rVV10's structures and spins, or from each other's, and try no other charge, and r²SCAN+rVV10 takes HSE06's band edges.", "formation_energy_from_the_elements_in_mid_gap": {"about": "The guest comes from its element at 0 K, and any atom that it replaces returns to its own, so no compound limits their chemical potentials. The Fermi level is in the middle of HSE06's gap, and each method has its own lowest charge there. The elements have r²SCAN's structures and magnetic orders in each method, but for weak moments and moves worth under 0.05 eV, and any change that r²SCAN found in a larger supercell is added in each. Unless it's noted otherwise, the r²SCAN and rev-vdW-DF2 values are VASP's, shifted by our DFT code's difference from it on single points in r²SCAN. The HSE06 value comes from the same code and supercells as its levels, with no dispersion forces. The rev-vdW-DF2 value comes from single points in VASP on r²SCAN's structures and spins, at each charge within 0.5 eV of the lowest in r²SCAN. HSE06's and rev-vdW-DF2's formation energies haven't been checked against measurements.", "r²SCAN+rVV10": {"program": "VASP, shifted towards our DFT code", "charge": 0, "energy_eV": -0.6}, "HSE06": {"program": "our DFT code", "charge": 0, "energy_eV": -0.55, "by_charge_with_fermi_level_at_valence_band_top_eV": {"0": -0.55}}, "rev-vdW-DF2": {"program": "VASP, shifted towards our DFT code", "charge": 0, "energy_eV": -0.19}, "agreement": {"on_the_sign": "they agree", "spread_eV": 0.41, "spread_as_percent_of_the_mean_size": 92}}, "explaining_quantities": {"about": "These are for the first supercell, and the charges that came out stable, except those whose energy is only an estimate. Each functional relaxes from the last one's structure, and stops once it's predicted to gain under 8 meV more (16 in r²SCAN, after its first step), so distances may be a few hundredths of an Å off its own minimum, or still the last one's. One k-point can split bonds that should be equal, by as much as 6% for a soft centre in a narrow gap, and so a splitting of that size doesn't show a real distortion. A guest's move off its site may be false too. Orbitals are Kohn–Sham ones at the supercell's one k-point, which misses the band edges, and count from that functional's own valence-band top with no correction for the cell's charge, so they aren't transition levels. The nearest atoms needn't all be bonded.", "host_band_edges_on_r²SCAN+rVV10's_structure_with_the_mean_potentials_aligned": {"r²SCAN+rVV10": {"valence_band_top_eV": 0.0, "conduction_band_bottom_eV": 0.52}, "HSE06": {"valence_band_top_eV": -0.11, "conduction_band_bottom_eV": 0.61}}, "host_static_permittivity_in_r²SCAN_principal_values": [39.2, 105.8, 105.8], "r²SCAN+rVV10": {"moments_and_shares": "within VASP's atomic spheres", "nearest_atoms_of_the_replaced_atom_Å": {"Te": [2.8, 2.86, 2.86, 3.17, 3.18, 3.23]}, "by_charge": {"0": {"no_atom_moved_in_this_functional": true, "nearest_atoms_Å": {"Te": [2.87, 2.9, 2.91, 3.18, 3.22, 3.23]}, "guest_off_its_site_Å": 0.05, "largest_move_of_a_host_atom_Å": 0.09, "the_cell's_moment_μB": 0, "highest_filled_orbital": {"eV": -0.41, "percent_on_the_guest": 1}, "lowest_empty_orbital": {"eV": 0.57, "percent_on_the_guest": 18}}}}, "HSE06": {"moments_and_shares": "Hirshfeld's and Voronoi's, in our DFT code", "nearest_atoms_of_the_replaced_atom_Å": {"Te": [2.8, 2.86, 2.86, 3.18, 3.18, 3.23]}, "by_charge": {"0": {"nearest_atoms_Å": {"Te": [2.88, 2.91, 2.92, 3.2, 3.24, 3.24]}, "guest_off_its_site_Å": 0.06, "largest_move_of_a_host_atom_Å": 0.12, "the_cell's_moment_μB": 0, "highest_filled_orbital": {"eV": -0.48, "percent_on_the_guest": 1}, "lowest_empty_orbital": {"eV": 0.83, "percent_on_the_guest": 16}}}}, "DD-RSH-CAM": {"moments_and_shares": "Hirshfeld's and Voronoi's, in our DFT code", "nearest_atoms_of_the_replaced_atom_Å": {"Te": [2.81, 2.87, 2.87, 3.17, 3.17, 3.22]}, "by_charge": {"0": {"nearest_atoms_Å": {"Te": [2.91, 2.94, 2.94, 3.18, 3.22, 3.23]}, "guest_off_its_site_Å": 0.05, "largest_move_of_a_host_atom_Å": 0.12, "the_cell's_moment_μB": 0, "highest_filled_orbital": {"eV": -0.46, "percent_on_the_guest": 2}, "lowest_empty_orbital": {"eV": 0.62, "percent_on_the_guest": 16}}}}}, "structure": {"host": {"relaxed_in": "r²SCAN+rVV10", "relaxed_by": "our DFT code", "cell": {"a": 4.171, "c": 10.808}, "sites": [["Ge", "3a", 0, 0, 0], ["Te", "3a", 0, 0, 0.4678]], "starting_structure": "a calculated one from the Materials Project"}, "defect_in_r²SCAN+rVV10": {"supercell_vectors_Å": [[0.0, 0.0, -10.808], [10.428, 6.021, -3.603], [0.0, -12.042, -3.603]], "the_16_nearest_atoms_from_the_guest_by_charge_Å": {"0": [["Te", -2.12, -1.23, 1.49], ["Te", 0.04, 2.49, 1.49], ["Te", 2.18, -1.23, 1.49], ["Te", 2.05, 1.17, -2.13], ["Te", -2.07, 1.21, -2.15], ["Te", 0.02, -2.41, -2.15], ["Ge", -2.09, 3.58, -0.02], ["Ge", 2.06, 3.62, -0.03], ["Ge", 2.07, -3.62, -0.02], ["Ge", 4.18, -0.04, -0.03], ["Ge", -4.23, -0.04, -0.01], ["Ge", -2.14, -3.66, -0.01], ["Ge", -2.12, 1.15, 3.55], ["Ge", -0.06, -2.43, 3.56], ["Ge", 2.07, 1.19, 3.59], ["Ge", -0.02, 2.39, -3.66]]}}}, "notes": {"on all the methods": ["Charges from +2 to −2 were calculated, in a supercell of 50 atoms whose images lie 10.8 Å apart. There, at one mean-value k-point, away from Γ, VASP relaxed 46 defect structures with PBEsol, and then, with r²SCAN+rVV10, the best at each charge that the defect held. A relaxation stops, often at its first step in the second functional, once it is predicted to gain under 4 meV more in the first or 8 meV in the second (16 after its first step), and that gain is counted. One that runs out of steps may have up to 50 meV left. The size correction (after Kumagai and Oba) uses a static permittivity of 39 to 106 by axis. Of the structures in PBEsol, 20 began from random distortions, at charges of 0, −1 and −2. Where PBEsol left other forms near the best there, the lowest few were relaxed in r²SCAN+rVV10 too. That stage found no clearly lower state that is counted.", "An electron that might trap itself beside it wasn't sought.", "Only the nearest neighbours are listed, so longer bonds may be left out.", "Every value leaves out spin–orbit coupling, which in r²SCAN+rVV10 narrows the host's gap by 0.10 eV (20%).", "The host was relaxed with its symmetry kept. On a coarser k-mesh that both codes took, VASP's gap with the supercell's PAW files differs from our DFT code's in HSE06 by −0.020 eV (−2.7%), and in DD-RSH-CAM by +0.030 eV (+5.5%).", "DD-RSH-CAM's share of exact exchange comes from the electronic permittivity in r²SCAN, and wasn't made self-consistent. Fitted to the screening in the random-phase approximation on r²SCAN's bands, its inverse range is 1.21 Å⁻¹.", "The search can still miss a lower structure. In 91 settled defects of a random sample, twelve further random starting structures at each charge that they held lowered the least energy at some Fermi level by over 0.1 eV in 11, in r²SCAN's first supercell. The median of those falls was 0.4 eV (17% of the gap), and the largest 1.9 eV. Counting unstable charges too, 27 of 424 states fell by over 0.1 eV. This record's values include no such further random structures.", "To scale any error here, 0.1 eV is 14% of this crystal's gap in HSE06. The tests and other runs of ours that the methods' notes cite mostly used earlier builds of the programs."], "on r²SCAN+rVV10": ["Aligned by the mean electrostatic potential, HSE06's valence-band top lies 0.11 eV below r²SCAN+rVV10's, and its conduction-band bottom 0.09 eV above r²SCAN+rVV10's, whose gap is 0.52 eV with the supercell's settings. Unless it is said below, a deep level stays put while those edges move, so its depth changes by that edge's shift.", "With r²SCAN+rVV10, VASP also relaxed the states that are stable or nearly so in a larger supercell, of 100 atoms whose images lie 14.0 Å apart, and corrected them likewise. That changed their energies by −0.06 eV at 0, −0.01 eV at −1 and +0.08 eV at −2. In that cell they and the perfect crystal were last relaxed with four k-points in place of one, which by itself changed their energies by up to 0.01 eV, except that a state with a trapped or a widely spread carrier kept one, and takes that change from a state without it. One k-point had distorted the perfect crystal there, by 0.06 Å (root mean square), which the four undid. The first supercell keeps such a distortion, of 0.04 Å in r²SCAN+rVV10, so its structures are less sure. The results include those changes, while the structures are the first cell's. Any other charge takes the change of the nearest one that was repeated. Counting from the valence-band top, the first cell alone gave no level in the gap.", "The defect is neutral at every Fermi level, with no level in the gap. No negative state was found to be stable in the gap (though the crossing (0/−1) lies only 0.03 eV inside the conduction band).", "At a charge of 0, it has 6 Te at 2.87 to 3.23 Å, where Ge had 6 Te at 2.81 to 3.23 Å.", "At a charge of −1 and −2, where it isn't stable, the last carriers may be the band's own, which only so small a cell holds near the defect.", "The chemical potentials rest on energies at 0 K in r²SCAN+rVV10, by our DFT code, of the elements, the host and any competing phases, each relaxed within its symmetry and searched for lower magnetic states in small cells. Those phases were picked from lists of known and predicted crystals by earlier calculations and learned potentials' estimates, so one may have been missed. Unmeasured cells that seem to be only the host with a little of the guest weren't counted.", "The formation energy depends only on the difference between the two chemical potentials, and other pairs may give the same."], "on HSE06": ["Our DFT code then relaxed the perfect cell and three of the defect's structures in HSE06, on the same lattice but without dispersion forces. The perfect cell's atoms moved by up to 0.01 Å, which gained 0.01 eV, and the defect's structures were given the same moves beforehand. The valence-band top and the gap of 0.72 eV are HSE06's by our DFT code for the crystal's own cell, whose atoms were relaxed likewise, but on a k-mesh and with its symmetry kept. That hardly changed the gap.", "At each structure's end our DFT code searched for a lower electronic state, with the net spin free. The atoms were held in that search, so it can miss a state that is lower only once they have moved. For the states that count it found none more than 0.03 eV lower.", "With r²SCAN+rVV10, VASP also relaxed the states that are stable or nearly so in a larger supercell, of 100 atoms whose images lie 14.0 Å apart, and corrected them likewise. That changed their energies by −0.06 eV at 0, −0.01 eV at −1 and +0.08 eV at −2. In that cell they and the perfect crystal were last relaxed with four k-points in place of one, which by itself changed their energies by up to 0.01 eV, except that a state with a trapped or a widely spread carrier kept one, and takes that change from a state without it. One k-point had distorted the perfect crystal there, by 0.06 Å (root mean square), which the four undid. The first supercell keeps such a distortion, of 0.04 Å in r²SCAN+rVV10, so its structures are less sure. HSE06 wasn't run in that cell, and its energies at those charges are given the same changes. Any other charge takes the change of the nearest one that was repeated.", "The defect is neutral at every Fermi level, with no level found in the gap. No positive state was found to be stable in the gap. No negative state was found to be stable in the gap (though −1 misses by under 0.01 eV).", "Counting from the valence-band top, the study from r²SCAN+rVV10's energies, in the same gap, has no level in the gap.", "At a charge of 0, it has 6 Te at 2.88 to 3.24 Å, where Ge had 6 Te at 2.81 to 3.24 Å.", "The defect's own relaxation in HSE06 gained 0.01 eV at 0, 0.01 eV at −1 and 0.01 eV at −2."], "on DD-RSH-CAM": ["Our DFT code then relaxed the perfect cell and three of the defect's structures in DD-RSH-CAM, on the same lattice but without dispersion forces. The perfect cell's atoms moved by up to 0.01 Å, which gained 0.01 eV, and the defect's structures were given the same moves beforehand. The valence-band top and the gap of 0.54 eV are DD-RSH-CAM's by our DFT code for the crystal's own cell, whose atoms were relaxed likewise, but on a k-mesh and with its symmetry kept. That narrowed the gap by 0.01 eV. DD-RSH-CAM's share of exact exchange falls from 100% at short range to 3% at long range, which is the inverse of the crystal's electronic permittivity, and is half way between at 0.4 Å.", "At each structure's end our DFT code searched for a lower electronic state, with the net spin free. The atoms were held in that search, so it can miss a state that is lower only once they have moved. For the states that count it found none more than 0.03 eV lower.", "With r²SCAN+rVV10, VASP also relaxed the states that are stable or nearly so in a larger supercell, of 100 atoms whose images lie 14.0 Å apart, and corrected them likewise. That changed their energies by −0.06 eV at 0, −0.01 eV at −1 and +0.08 eV at −2. In that cell they and the perfect crystal were last relaxed with four k-points in place of one, which by itself changed their energies by up to 0.01 eV, except that a state with a trapped or a widely spread carrier kept one, and takes that change from a state without it. One k-point had distorted the perfect crystal there, by 0.06 Å (root mean square), which the four undid. The first supercell keeps such a distortion, of 0.04 Å in r²SCAN+rVV10, so its structures are less sure. DD-RSH-CAM wasn't run in that cell, and its energies at those charges are given the same changes. Any other charge takes the change of the nearest one that was repeated.", "The defect is neutral at every Fermi level, with no level found in the gap. No positive state was found to be stable in the gap. No negative state was found to be stable in the gap (though the crossing (0/−1) lies only 0.04 eV inside the conduction band).", "Counting from the valence-band top, the study from r²SCAN+rVV10's energies, in HSE06's gap of 0.7 eV, has no level in the gap.", "At a charge of 0, it has 6 Te at 2.91 to 3.23 Å, where Ge had 6 Te at 2.82 to 3.22 Å.", "The defect's own relaxation in DD-RSH-CAM gained 0.01 eV at 0, 0.01 eV at −1 and 0.01 eV at −2."]}, "run_times": ["HSE06 single point, with a search for lower states, in our DFT code (50 atoms): 167 s on 8 vCPUs (AMD EPYC).", "HSE06 relaxation, with a search for lower states, in our DFT code (50 atoms): 144 s on 8 vCPUs (AMD EPYC).", "HSE06 band edges of the host in our DFT code (2 atoms): 6 s on 16 vCPUs (AMD EPYC).", "HSE06 relaxation of the host's own cell in our DFT code (2 atoms): 12 s on 8 vCPUs (AMD EPYC).", "HSE06 band edges of the host in our DFT code (2 atoms): 37 s on 8 vCPUs (Intel Xeon).", "HSE06 relaxation, with a search for lower states, in our DFT code, 3 runs (50 atoms): 15 to 23 s each on one H200.", "DD-RSH-CAM single point, with a search for lower states, in our DFT code (50 atoms): 220 s on 8 vCPUs (AMD EPYC).", "DD-RSH-CAM relaxation, with a search for lower states, in our DFT code (50 atoms): 124 s on 8 vCPUs (AMD EPYC).", "DD-RSH-CAM band edges of the host in our DFT code (2 atoms): 9 s on 16 vCPUs (AMD EPYC).", "DD-RSH-CAM relaxation of the host's own cell in our DFT code (2 atoms): 9 s on 8 vCPUs (AMD EPYC).", "DD-RSH-CAM band edges of the host in our DFT code (2 atoms): 42 s on 8 vCPUs (Intel Xeon).", "DD-RSH-CAM relaxation, with a search for lower states, in our DFT code, 3 runs (50 atoms): 21 to 25 s each on one H200.", "HSE06 single point of a reference in our DFT code, 2 runs (2 atoms): 16 to 17 s each on 8 vCPUs (AMD EPYC).", "r²SCAN+rVV10 single point, with a search for lower states, in our DFT code, 2 runs (50 atoms): 38 to 130 s each on 8 vCPUs (AMD EPYC, Intel Xeon).", "r²SCAN+rVV10 single point of a reference in our DFT code, 2 runs (2 atoms): 4 to 8 s each on 8 vCPUs (AMD EPYC, Intel Xeon)."]}